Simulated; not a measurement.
{"formula": "K2Al2O3F2", "space_group": "C2/m", "property": "band gap under pressure", "method": {"name": "r²SCAN, from cells of slightly less and more volume with the shape and atoms relaxed, at 0 K", "program": "dft", "known_error": "In our tests of r²SCAN on nine mostly stiff crystals without moments, the gap's dE/d ln V was on average 1.0 eV from the measured one and its dE/dP 7 meV per GPa, though a soft crystal's error per GPa can be many times that."}, "notes": ["The remaining notes are on the crystal's structure and ground state.", "The gap in r²SCAN is typically 20 to 30% too narrow, by our tests."], "structure": {"cell": {"a": 11.251, "b": 8.147, "c": 6.087, "beta": 91.72}, "sites": [["K", "4i", 0.1002, 0, 0.7421], ["K", "4i", 0.3387, 0, 0.3311], ["Al", "8j", 0.1257, 0.2982, 0.1468], ["O", "4e", 0.25, 0.25, 0], ["O", "4g", 0, 0.2363, 0], ["O", "4i", 0.3762, 0, 0.7646], ["F", "8j", 0.1318, 0.1834, 0.388]], "relaxed_in": "r²SCAN", "starting_structure": "a calculated one from the Materials Project"}, "values": {"gap_slope_with_pressure_meV_per_GPa": 102, "gap_slope_with_log_volume_eV": -4.61, "least_direct_gap_slope_with_log_volume_eV": -4.61, "hydrostatic_bulk_modulus_GPa": 45.2}, "ground_state": {"method": "r²SCAN", "program": "dft", "energy_above_hull_meV_per_atom": 23, "band_gap_eV": 4.8, "magnetic_order": "none"}, "notes_on_the_results": {"notes": ["With 2% less and more volume (steps of 0.02 in ln V), and the shape and atoms relaxed, the pressure changes by +0.96 and −0.85 GPa, which is a bulk modulus of 45.2 GPa. Each 1% of volume changes a by 0.25%, b by 0.31% and c by 0.45%, and the angles too.", "The r²SCAN gap changes by +93 meV when squeezed and by −91 meV when stretched, so dE/d ln V is −4.61 eV and dE/dP is 101.8 meV per GPa.", "The gap stays direct, so the least direct gap has nearly the same slope."]}, "run_times": {"this_property": ["r²SCAN relaxation in a fixed cell, 7 runs (18 atoms, 144 k-points): from 13 s (3 steps) to 26 s (4 steps) on 16 vCPUs (AMD EPYC), summing to 2.1 min.", "r²SCAN single point with band energies, 3 runs (18 atoms, 32 k-points, bands at 50 k-points): 8 to 10 s each on 16 vCPUs (AMD EPYC), summing to 27 s.", "Together these used 41 vCPU-minutes."]}}